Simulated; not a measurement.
{"formula": "Ba2InSbSe5", "space_group": "Cmc2_1", "property": "the gap in a hybrid whose exact exchange follows the crystal's screening at every distance", "method": {"name": "a range-separated dielectric-dependent hybrid, starting from the crystal as relaxed in r²SCAN+rVV10", "program": "dft", "run_in": "DD-RSH-CAM with spin–orbit coupling", "in_general": "DD-RSH-CAM (Chen et al., 2018, Phys. Rev. Materials 2, 073803) has full exact exchange at short range, and at long range a share 1/ε∞, by r²SCAN. Elements beyond Ni bring spin–orbit coupling, except beside some lanthanides. Zero-point motion is omitted. On 37 semiconductors without O or Cu, at measured cells, its mean error was 0.16 eV, and plain HSE06's 0.22. Many oxides' gaps are 0.5 to 1 eV too wide. The DFT code gives the permittivity, the screening and the levels. Our own scripts fit the range, and find the band edges, taking levels between the k-mesh's points from a like hybrid of shorter range."}, "structure": {"cell": {"a": 4.304, "b": 19.022, "c": 13.157}, "sites": [["Ba", "4a", 0, 0.1134, 0], ["Ba", "4a", 0, 0.1297, 0.3788], ["In", "4a", 0, 0.4393, 0.2418], ["Sb", "4a", 0, 0.218, 0.6658], ["Se", "4a", 0, 0.0439, 0.6306], ["Se", "4a", 0, 0.2836, 0.0252], ["Se", "4a", 0, 0.3104, 0.3213], ["Se", "4a", 0, 0.3545, 0.687], ["Se", "4a", 0, 0.4963, 0.9121]], "relaxed_in": "r²SCAN+rVV10", "starting_structure": "a measured one from the Crystallography Open Database"}, "values": {"band_gap_by_DD-RSH-CAM_in_eV": 1.68, "excess_of_the_least_direct_gap_over_the_band_gap_by_DD-RSH-CAM_in_eV": 0.55, "electronic_permittivity_by_r²SCAN": 7.64, "inverse_range_of_the_screening_in_Å⁻¹": 1.19}, "notes_on_the_results": {"notes": ["The DFT code calculated the crystal as relaxed in r²SCAN+rVV10, with no atom moved, and made its orbitals self-consistent in the dielectric-dependent hybrid DD-RSH-CAM. Here its share of exact exchange falls from 100% at short range to 13.1% at long range, and the rest is PBE's. The share is half way down when two electrons are 0.40 Å apart.", "The share at long range is the inverse of the electronic permittivity, which by perturbation theory in r²SCAN is 7.64, the mean of the principal values 6.88, 7.12 and 8.92.", "The inverse range, μ = 1.19 Å⁻¹, is fitted to the screening, as calculated at 1224 wavevectors in the random-phase approximation on r²SCAN's bands.", "Band gap in DD-RSH-CAM, with spin–orbit coupling: 1.68 eV, indirect, from a point near k = (0.27, 0.95, 0.01) to Γ. The least direct gap is 2.23 eV, at Γ. Without the coupling the band gap is 1.71 eV. The change that the coupling makes was found on a coarser k-mesh. Here k is in the reciprocal axes of the conventional cell."]}, "run_times": {"this_calculation": ["r²SCAN DFPT permittivity and Born charges with their ground state (18 atoms, 40 k-points, further k-points of its own for the field's response): 2.2 min on 16 vCPUs (AMD EPYC).", "RPA@r²SCAN dielectric matrix at one q-point with its ground state (18 atoms, 3 k-points, 2,247 empty bands, 100 eV screening cutoff): 1.9 min on 16 vCPUs (AMD EPYC).", "DD-RSH-CAM single point (18 atoms, 40 k-points): 6.2 min on 32 vCPUs (AMD EPYC).", "DD-RSH-CAM single point (18 atoms, 10 k-points): 79 s on 16 vCPUs (AMD EPYC).", "DD-RSH-CAM's screened stand-in single point with band energies (18 atoms, 40 k-points, bands at 5 k-points): 6.7 min on 32 vCPUs (AMD EPYC).", "DD-RSH-CAM's screened stand-in single point with band energies (18 atoms, 10 k-points, bands at 6 k-points): 3.4 min on 16 vCPUs (AMD EPYC).", "r²SCAN+SOC single point with band energies (18 atoms, 10 k-points, with a search for the band edges over many further k-points): 36 s on 16 vCPUs (Intel Xeon).", "DD-RSH-CAM+SOC single point (18 atoms, 10 k-points): 10 min on 32 vCPUs (AMD EPYC).", "DD-RSH-CAM's screened stand-in+SOC single point with band energies (18 atoms, 10 k-points, bands at 1 k-point): 61 min on 32 vCPUs (Intel Xeon).", "Together these used 47 vCPU-hours."]}}